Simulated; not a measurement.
{"title": "Solution and diffusion of O in amorphous W₄N", "host": "amorphous W₄N", "guest": "O", "method": "Plane-wave PAW DFT in VASP 6.6.1, as means over periodic cells of 100 to 120 atoms that learned potentials quenched. The learned potential PET-MAD-S 1.6 mapped the guest's sites and hops. r²SCAN chose among them, and relaxed the lowest site and the highest saddle. PBEsol and RPBE are single points on those structures, scaled to their own volumes of the host, and may themselves prefer others. The searches, relaxations and vibrations used 400 eV, the k-point (¼, ¼, ¼), Gaussian smearing of 0.15 eV and, for most elements, cheaper PAW files. The final single points used 500 eV, a shifted 2×2×2 mesh and smearing of 0.1 eV, extrapolated to none, with the files N_GW_new, O_GW_new, W_sv. Atoms were moved without spin. r²SCAN's final run was repeated from starting moments for the glass alone, and for another structure if that or a rough test of its own gained over 0.01 eV. The lower counts, and the other methods have no spin. r²SCAN favours moments, so a few μB in a cell needn't mean that the real glass is magnetic. The potential's own forces on the glass alone were subtracted from it, and we added weak springs against the glass's rearrangements, which it puts too low. Sites and tops were ranked by DFT's single points, less the potential's estimate of their further relaxation, and it also chose the steps of DFT's relaxations. The highest saddle was converged on DFT's forces, has a negative curvature along its mode, and was relaxed to both sides. The energies of the other sites and tops are r²SCAN's single points at structures that the potential relaxed, and so are too high, and can lie over the converged saddle. The chain's neighbours and jumps are all the potential's, and its sample of places is spread evenly over the potential's ranking.", "lab_check": "This sort of case hasn't been checked against measurements. For H in metallic glasses, the same calculation mostly gave barriers that were too high, by 30 to 80%, and too low a D.", "known_errors": "Six cells with H, O or F were repeated in r²SCAN in four ways: on a 3×3×3 mesh, at 600 eV with more exact PAW files, relaxed on the final settings, and in a second program (our DFT code). The activation energy of diffusion moved by at most 0.08 eV or 6%, and the solution energy by at most 0.03 eV or 14% for H, and 0.11 eV or 3% for O and F. The search can err by more. A harder map, from another seed, changed neither energy in three cells with H. In six with O or F it left the solution energy alone, and changed the activation energy by −7 to +3%, or once by −13% through a fall of the glass's own. In three with Cl it moved the solution energy by −0.9 to +0.2 eV (up to 70%), and the activation energy by −8 to +39%. Relaxing four more sites in DFT gave a lower total energy in 2 of 12 cells with O or F, by 8 and 24% of the activation energy, perhaps through falls of the glass's own. No other guest had these tests. They came before a further search, with the guest in each host atom's place, which a cell names if it had it. Between the cells of one glass, the activation energy of diffusion has a standard deviation of about 15%. The solution energy's is 0.06 eV for H in alloys and 0.2 eV in nitrides and carbides (of a typical 0.4 eV), 0.2 to 0.3 eV for N, O and F (about 10%), 0.3 to 0.4 eV for B, C and Cl (35 to 50%), and 0.2, 0.45 and 0.7 eV for He, S and Ar (about 20%). Br's is 0.7 eV, as large as its typical value. A smaller difference between two hosts may be chance.", "the_host": {"cells": "3 periodic cells with no surface, chosen from four or five for a low energy and no strong Bragg peak, though so small a cell can be partly ordered or demixed. Learned potentials quenched them from the melt (NEP89, under 1 GPa, at about 200 and 600 K/ps; PET-MAD-S 1.6 at about 1000 K/ps), with springs to keep hot anions from pairing. The learned PET-MAD-S 1.6 annealed each briefly and kept whichever of 550 or more local disturbances, swaps of unlike atoms among them, lowered it, and r²SCAN relaxed it to about zero stress, in our DFT code, which also gave its density and modulus. Such a glass can still settle further, and a deposited film can be more porous, less pure or crystalline.", "atoms_in_a_cell": {"N": 20, "W": 80}, "density_g_cm3": 17.42, "rough_bulk_modulus_GPa": 300.0}, "definitions": "The guest is one added, neutral atom in a cell of fixed size. No atom is taken out, so a slow reaction with the film could end lower. Its solution energy is that of the lowest site found, over the glass and one atom's share of triplet O₂ gas, in the same method. The activation energy of permeation is that of the highest saddle on the lowest chain of hops found that repeats without end, in whichever direction is easiest, from the same zero, and can be negative. That of diffusion is the difference of the two. Both are for a dilute guest that has found the lowest site, with no pores, surfaces or other guests, and none of the three includes vibrations. A chain restores the glass once in each period, so any easier way that leaves it changed, as by trading places with its atoms, is missed. Sites at which the potential shows that the glass has had a fall of its own aren't used. Where DFT still finds that the glass's moves at the site or the saddle lower it without the guest, that energy counts from the lower glass. The guest's own damage can hide such a fall, and none is taken out of the total energies of the chain and the other places. Vibrations are the guest's own, harmonic, with the host held, and at the saddle the two highest count. All three can be real there, since the unstable mode also moves the host. A zero-point term is to be added to its energy. D can be off by several orders of magnitude, and by most when cold. It's the chain's mean squared jump times the quantum harmonic rate from the lowest site over the highest saddle, with no tunnelling, no other sites filled and no other saddles. Its mean over the cells is geometric. A partial volume comes from the rise in pressure and the host's rough bulk modulus, and so does the estimated change at a relaxed volume, which isn't included in any value. Neighbours are at most 15% farther than the nearest atom, or 28% once each distance is divided by the sum of the two covalent radii. atoms_near gives the x, y and z from the guest, in Å, of the atoms within 3.4 Å. Charges are Bader's.", "means_over_the_cells": {"solution_energy_eV": {"r²SCAN": -2.9, "PBEsol": -2.89, "RPBE": -2.3}, "activation_energy_of_permeation_eV": {"PBEsol": -0.69, "RPBE": -0.17}, "activation_energy_of_diffusion_eV": {"r²SCAN": 2.27, "PBEsol": 2.19, "RPBE": 2.13}, "zero-point_terms_eV": {"r²SCAN": {"solution_energy": 0.04, "activation_energy_of_permeation": 0.02, "activation_energy_of_diffusion": -0.02}}, "log10_of_D_in_m²_per_s": {"25 °C": {"r²SCAN": -44.9, "PBEsol": -43.5, "RPBE": -42.5, "spread": 2.4}, "100 °C": {"r²SCAN": -37.2, "PBEsol": -36.1, "RPBE": -35.3, "spread": 1.9}, "400 °C": {"r²SCAN": -23.6, "PBEsol": -22.9, "RPBE": -22.5, "spread": 1.1}}, "log10_of_the_ideal_gas's_pressure_in_bar_that_half_fills_the_lowest_site": {"25 °C": {"r²SCAN": -87.6, "PBEsol": -87.1, "RPBE": -67.4, "spread": 20.1}, "100 °C": {"r²SCAN": -68.0, "PBEsol": -67.6, "RPBE": -51.9, "spread": 16.1}, "400 °C": {"r²SCAN": -33.4, "PBEsol": -33.2, "RPBE": -24.5, "spread": 8.9}}}, "methods_agree_on_the_sign_of": {"solution_energy": true, "activation_energy_of_permeation": true}, "methods'_spread_as_a_%_of_the_activation_energy_of_diffusion": 6, "by_cell": {"cell 1": {"search": "On the potential, 220 starts, 100 shakes of the lower sites and 403 rough paths gave sites at 169 places over 1 Å apart, and 57 saddles. No saddles were found to join 13 of the paths that were refined, which count by their highest points. In its further search for the lowest site, 802 starts had the guest in a host atom's place, and that atom in a hole beside it.", "solution_energy_eV": {"r²SCAN": -2.62, "PBEsol": -2.69, "RPBE": -2.11}, "activation_energy_of_permeation_eV": {"r²SCAN": -0.47, "PBEsol": -0.66, "RPBE": -0.06}, "activation_energy_of_diffusion_eV": {"r²SCAN": 2.15, "PBEsol": 2.03, "RPBE": 2.05}, "r²SCAN": {"lowest_site": {"neighbours_Å": "W 1.99, W 2.02, W 2.08, W 2.11", "charge_e": -1.23, "cell's_moment_μB": {"with_the_guest": 0.0, "glass_alone": 0.0}, "wavenumbers_per_cm": "436, 527, 699", "partial_volume_Å³": 7.9, "estimated_change_at_a_relaxed_volume_eV": -0.12, "host's_largest_move_Å": "N 4.03", "without_the_guest": "the glass relaxes to another state, at +0.68 eV on the searches' settings", "atoms_near": "W 1.33 -1.06 -1.04; W -1.20 1.00 1.29; W -1.48 -1.09 -0.96; W -0.39 1.15 -1.72; N 2.16 1.67 0.39; N -1.48 -2.37 0.76; W 1.69 -1.51 2.04; W 1.81 1.26 2.38; W 0.79 3.24 0.61; W 3.37 -0.03 0.43"}, "highest_saddle": {"neighbours_Å": "W 1.93, W 1.95, W 2.16, W 2.19", "charge_e": -1.26, "cell's_moment_μB": {"with_the_guest": 0.0, "glass_alone": 0.0}, "wavenumbers_per_cm": "132i, 392, 780", "partial_volume_Å³": 7.8, "estimated_change_at_a_relaxed_volume_eV": -0.11, "host's_largest_move_Å": "W 0.34", "without_the_guest": "the glass relaxes back", "atoms_near": "W 1.81 -0.19 -0.63; W -1.40 -0.09 1.36; W -0.76 -1.07 -1.71; W 0.74 1.77 1.05; W 0.41 -2.38 0.59; W -1.68 2.28 -0.35; W 0.93 2.34 -1.70; W 1.27 -1.02 2.82; N -0.77 -0.58 3.20; W -3.22 -0.19 -1.00"}, "total_energies_over_the_lowest_site's_on_the_searches'_settings_eV": {"an_even_sample_of_the_places": [["4 W", 0.93], ["5 W", 1.54], ["5 W", 1.38], ["5 W", 1.53], ["5 W", 1.56], ["4 W", 1.81], ["4 W", 1.95], ["5 W", 2.31], ["4 W", 2.36], ["4 W", 2.81]], "one_period_of_the_chain": [{"from": "5 W", "site_eV": 1.3, "jump_Å": 1.2, "through": "5 W", "converged_saddle_eV": 2.21}, {"from": "5 W", "site_eV": 2.3, "jump_Å": 1.3, "through": "5 W", "top_eV": 2.32}, {"from": "5 W", "site_eV": 1.41, "jump_Å": 1.4, "through": "5 W", "top_eV": 1.61}, {"from": "4 W", "site_eV": 1.18, "jump_Å": 1.6, "through": "4 W", "top_eV": 1.5}, {"from": "4 W", "site_eV": 0.88, "jump_Å": 1.4, "through": "5 W", "top_eV": 2.19}, {"from": "4 W", "site_eV": 1.7, "jump_Å": 1.1, "through": "3 W", "top_eV": 2.07}, {"from": "4 W", "site_eV": 1.81, "jump_Å": 1.0, "through": "4 W", "top_eV": 2.07}, {"from": "6 W", "site_eV": 1.97, "jump_Å": 1.2, "through": "5 W", "top_eV": 2.18}, {"from": "5 W", "site_eV": 2.22, "jump_Å": 1.4, "saddle": "none on the potential"}, {"from": "5 W", "site_eV": 1.04, "jump_Å": 1.2, "through": "6 W", "top_eV": 1.35}, {"from": "5 W", "site_eV": 0.92, "jump_Å": 1.5, "through": "4 W", "top_eV": 1.54}, {"from": "5 W", "site_eV": 0.85, "jump_Å": 1.1, "through": "5 W", "rough_path's_top_eV": 1.6}, {"from": "5 W", "site_eV": 1.53, "jump_Å": 2.0, "through": "3 W", "top_eV": 2.17}, {"from": "5 W", "site_eV": 0.85, "jump_Å": 1.1, "through": "4 W", "top_eV": 1.55}, {"from": "4 W", "site_eV": 1.33, "jump_Å": 1.6, "through": "5 W", "rough_path's_top_eV": 1.97}, {"from": "5 W", "site_eV": 1.85, "jump_Å": 1.0, "through": "4 W", "top_eV": 1.8}, {"from": "5 W", "site_eV": 1.18, "jump_Å": 1.7, "through": "5 W", "top_eV": 2.13}]}}}, "cell 2": {"search": "On the potential, 220 starts, 100 shakes of the lower sites and 457 rough paths gave sites at 163 places over 1 Å apart, and 70 saddles. No saddles were found to join 20 of the paths that were refined, which count by their highest points. In its further search for the lowest site, 809 starts had the guest in a host atom's place, and that atom in a hole beside it.", "solution_energy_eV": {"r²SCAN": -3.02, "PBEsol": -2.89, "RPBE": -2.41}, "activation_energy_of_permeation_eV": {"PBEsol": -0.53, "RPBE": -0.12}, "activation_energy_of_diffusion_eV": {"r²SCAN": 2.47, "PBEsol": 2.36, "RPBE": 2.29}, "r²SCAN": {"lowest_site": {"neighbours_Å": "W 2.07, W 2.11, W 2.11, W 2.23", "charge_e": -1.2, "cell's_moment_μB": {"with_the_guest": 0.0, "glass_alone": 0.0}, "wavenumbers_per_cm": "452, 487, 507", "partial_volume_Å³": 8.9, "estimated_change_at_a_relaxed_volume_eV": -0.14, "host's_largest_move_Å": "N 2.82", "without_the_guest": "the glass relaxes to another state, at +0.08 eV on the searches' settings", "atoms_near": "W 0.36 -1.98 0.48; W 1.91 0.47 0.76; W 0.73 -0.63 -1.88; W -1.82 -0.31 1.25; N -1.73 -1.90 -0.09; N -0.52 0.72 2.51; N 1.19 2.49 0.94; W 0.14 1.87 -2.36; W -2.29 1.78 -0.88; W -0.74 2.54 1.59; W 0.21 -1.10 3.04; N -2.58 1.74 1.20"}, "highest_saddle": {"neighbours_Å": "W 1.91, W 1.99, W 2.04", "charge_e": -1.19, "cell's_moment_μB": {"with_the_guest": 0.0, "glass_alone": 0.0}, "wavenumbers_per_cm": "163i, 478, 736", "partial_volume_Å³": 10.7, "estimated_change_at_a_relaxed_volume_eV": -0.18, "host's_largest_move_Å": "W 0.60", "without_the_guest": "the glass relaxes back", "atoms_near": "W -0.87 -1.68 0.30; W -0.16 1.52 -1.27; W 1.47 0.05 1.41; N 1.49 1.85 0.28; W -0.93 -0.40 2.65; W -0.09 2.57 1.41; W 1.69 -0.55 -2.67; W -0.63 -2.17 -2.31; W -2.87 1.50 0.27; W 3.03 0.96 -0.75; W 1.64 -2.83 -0.62"}, "total_energies_over_the_lowest_site's_on_the_searches'_settings_eV": {"an_even_sample_of_the_places": [["5 W", 1.06], ["4 W", 1.53], ["5 W", 1.72], ["4 W", 2.0], ["4 W", 1.94], ["4 W", 2.31], ["5 W", 2.28], ["5 W", 2.6], ["5 W", 3.2], ["1 N, 5 W", 3.25]], "one_period_of_the_chain": [{"from": "4 W", "site_eV": 1.44, "jump_Å": 2.5, "through": "3 W", "converged_saddle_eV": 2.46}, {"from": "5 W", "site_eV": 1.19, "jump_Å": 2.4, "through": "3 W", "top_eV": 2.56}, {"from": "4 W", "site_eV": 1.2, "jump_Å": 2.2, "through": "4 W", "top_eV": 2.4}, {"from": "4 W", "site_eV": 0.38, "jump_Å": 1.2, "through": "3 W", "top_eV": 1.59}, {"from": "4 W", "site_eV": 1.24, "jump_Å": 1.3, "through": "3 W", "top_eV": 1.26}, {"from": "4 W", "site_eV": 0.75, "jump_Å": 1.3, "through": "3 W", "top_eV": 1.89}, {"from": "4 W", "site_eV": 1.42, "jump_Å": 1.1, "through": "4 W", "top_eV": 1.77}, {"from": "1 N, 4 W", "site_eV": 1.46, "jump_Å": 1.4, "through": "3 W", "top_eV": 2.53}, {"from": "4 W", "site_eV": 2.44, "jump_Å": 1.2, "through": "4 W", "rough_path's_top_eV": 2.5}, {"from": "1 N, 5 W", "site_eV": 1.38, "jump_Å": 1.4, "through": "5 W", "top_eV": 2.21}, {"from": "4 W", "site_eV": 1.91, "jump_Å": 1.6, "through": "5 W", "top_eV": 2.17}]}}}, "cell 3": {"search": "On the potential, 220 starts, 100 shakes of the lower sites and 311 rough paths gave sites at 162 places over 1 Å apart, and 58 saddles. No saddles were found to join 7 of the paths that were refined, which count by their highest points. In its further search for the lowest site, 803 starts had the guest in a host atom's place, and that atom in a hole beside it.", "solution_energy_eV": {"r²SCAN": -3.06, "PBEsol": -3.08, "RPBE": -2.39}, "activation_energy_of_permeation_eV": {"r²SCAN": -0.84, "PBEsol": -0.89, "RPBE": -0.33}, "activation_energy_of_diffusion_eV": {"r²SCAN": 2.21, "PBEsol": 2.18, "RPBE": 2.06}, "r²SCAN": {"lowest_site": {"neighbours_Å": "W 2.08, W 2.09, W 2.14, W 2.14", "charge_e": -1.17, "cell's_moment_μB": {"with_the_guest": 0.0, "glass_alone": 0.0}, "wavenumbers_per_cm": "442, 509, 550", "partial_volume_Å³": 1.9, "estimated_change_at_a_relaxed_volume_eV": -0.02, "host's_largest_move_Å": "N 2.69", "without_the_guest": "the glass relaxes to another state, at -0.24 eV on the searches' settings", "atoms_near": "W -1.32 -0.11 1.60; W -1.69 0.74 -0.98; W 1.52 0.54 -1.40; W 0.60 1.90 0.78; N -0.03 2.06 -1.30; N -1.65 -1.16 -1.69; N 2.16 -0.97 1.30; N 1.45 -1.47 -1.85; N -0.13 -1.67 2.23; W 1.18 -0.08 2.86; W -0.26 -0.73 -3.18; W 2.84 -1.81 -0.36"}, "highest_saddle": {"neighbours_Å": "W 2.00, W 2.00, W 2.10, W 2.11", "charge_e": -1.29, "cell's_moment_μB": {"with_the_guest": 0.0, "glass_alone": 0.0}, "wavenumbers_per_cm": "341, 422, 669", "partial_volume_Å³": 8.3, "estimated_change_at_a_relaxed_volume_eV": -0.12, "host's_largest_move_Å": "W 0.45", "without_the_guest": "the glass relaxes back", "atoms_near": "W 0.97 -1.61 -0.67; W -0.20 1.98 -0.19; W 0.78 0.09 1.95; W -1.84 -0.81 0.67; N -0.14 -1.68 1.98; W -1.82 -0.78 -2.08; W 0.29 0.35 -3.00; W 2.80 1.46 -0.31; W -1.17 1.70 2.58"}, "total_energies_over_the_lowest_site's_on_the_searches'_settings_eV": {"an_even_sample_of_the_places": [["4 W", 0.7], ["4 W", 1.49], ["5 W", 1.67], ["5 W", 1.52], ["4 W", 1.92], ["1 N, 4 W", 1.97], ["4 W", 1.97], ["4 W", 2.52], ["4 W", 2.72], ["5 W", 3.15]], "one_period_of_the_chain": [{"from": "5 W", "site_eV": 1.49, "jump_Å": 1.7, "through": "4 W", "converged_saddle_eV": 2.14}, {"from": "4 W", "site_eV": 0.96, "jump_Å": 2.1, "through": "3 W", "rough_path's_top_eV": 2.12}, {"from": "4 W", "site_eV": 0.82, "jump_Å": 1.1, "through": "4 W", "top_eV": 2.01}, {"from": "1 N, 4 W", "site_eV": 2.0, "jump_Å": 1.7, "through": "3 W", "top_eV": 2.17}, {"from": "4 W", "site_eV": 1.99, "jump_Å": 0.8, "through": "5 W", "top_eV": 2.32}, {"from": "4 W", "site_eV": 2.41, "jump_Å": 1.0, "through": "5 W", "converged_saddle_eV": 1.99}, {"from": "5 W", "site_eV": 1.9, "jump_Å": 1.7, "through": "5 W", "converged_saddle_eV": 1.95}, {"from": "4 W", "site_eV": 1.69, "jump_Å": 1.4, "through": "3 W", "top_eV": 2.19}, {"from": "4 W", "site_eV": 1.81, "jump_Å": 1.6, "through": "1 N, 4 W", "top_eV": 2.17}, {"from": "4 W", "site_eV": 0.7, "jump_Å": 2.1, "through": "3 W", "top_eV": 2.22}]}}}}, "doubts": ["Some of these results are doubtful; see the notes after them."], "notes_on_the_results": {"doubts": ["In cell 1, at the lowest site one of the host's N atoms has moved 4.0 Å, to another place. The search can miss lower sites of that sort, and the way to this one wasn't calculated.", "In cell 2, at the lowest site one of the host's N atoms has moved 2.8 Å, to another place. The search can miss lower sites of that sort, and the way to this one wasn't calculated.", "In cell 3, some or all of the glass's moves at the lowest site lead, without the guest, to a state 0.06 eV lower in r²SCAN. That energy counts from the lower glass, and the values that rest on it are unsure by as much.", "In cell 3, the guest at another site set off a fall of the glass's own, of 0.64 eV in r²SCAN on the searches' settings, so this cell isn't fully settled. Counted from that lower glass, the site was less deep. That glass's own saddles weren't calculated, so the activation energies are unsure by about as much as the fall.", "In cell 3, at the lowest site one of the host's N atoms has moved 2.7 Å, to another place. The search can miss lower sites of that sort, and the way to this one wasn't calculated."]}, "run_times": ["r²SCAN relaxation of the glass alone, in VASP, 3 runs (100 atoms): 250 to 698 s each on 16 vCPUs (AMD EPYC, Intel Xeon).", "a map of the guest's sites and hops on the learned potential PET-MAD-S 1.6, 3 runs (101 atoms): 3,517 to 4,929 s each on 32 vCPUs (AMD EPYC, Intel Xeon).", "r²SCAN single points, relaxations and vibrations at the guest's sites, in VASP, 8 runs (101 atoms): 565 to 3,135 s each on 32 vCPUs (AMD EPYC, Intel Xeon).", "final r²SCAN single point without spin, in VASP, 13 runs (100 to 101 atoms): 711 to 1,804 s each on 32 vCPUs (AMD EPYC, Intel Xeon).", "final r²SCAN single point with spin, in VASP, 3 runs (100 atoms): 1,905 to 3,419 s each on 32 vCPUs (AMD EPYC, Intel Xeon).", "r²SCAN single points with and without spin, in VASP, 10 runs (100 to 101 atoms): 370 to 841 s each on 16 vCPUs (AMD EPYC, Intel Xeon).", "final PBEsol single point without spin, in VASP, 13 runs (100 to 101 atoms): 472 to 760 s each on 32 vCPUs (AMD EPYC, Intel Xeon).", "final RPBE single point without spin, in VASP, 13 runs (100 to 101 atoms): 606 to 1,416 s each on 32 vCPUs (AMD EPYC, Intel Xeon).", "r²SCAN relaxation of the glass with its guest taken out, in VASP, 18 runs (100 atoms): 436 to 1,794 s each on 16 vCPUs (AMD EPYC, Intel Xeon).", "r²SCAN single points, saddles and vibrations along the guest's chains of hops, in VASP, 3 runs (101 atoms): 4,591 to 16,348 s each on 32 vCPUs (AMD EPYC, Intel Xeon).", "the guest in the host's atoms' places, on the learned potential PET-MAD-S 1.6, 3 runs (101 atoms): 1,070 to 1,899 s each on 32 vCPUs (Intel Xeon).", "r²SCAN single points of the guest's gas or crystal, in VASP (2 atoms): 526 s on 16 vCPUs (AMD EPYC).", "PBEsol single points of the guest's gas or crystal, in VASP (2 atoms): 488 s on 16 vCPUs (AMD EPYC).", "RPBE single points of the guest's gas or crystal, in VASP (2 atoms): 416 s on 16 vCPUs (AMD EPYC)."]}